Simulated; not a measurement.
{"formula": "CeOs2", "space_group": "Fd-3m", "property": "orbital make-up of the electronic states", "method": {"name": "r²SCAN, with Löwdin's projections of the states", "program": "our DFT code", "known_error": "In our tests on 61 crystals, our DFT code and VASP agreed within 0.05 eV on a centre and 1 point on a share nine times in ten, but another choice of orbitals often changes a share by 10 to 60% of itself, and typically moves a centre by 0.1 eV, or by 0.3 for an early metal's d and 0.7 for a metal's p."}, "notes": ["Our DFT code projects the states on free atoms' orbitals, made orthogonal by Löwdin's method, and our own script averages over energy, so counts and shares are approximate.", "A shell's centre is the mean energy of the middle 80% of its filled states, over all its element's atoms, and its marks are the means around their 10% and 90% points. Its count includes its share of the bonds, so a formally empty shell has one too.", "Energies are from the Fermi level, and states are counted down to −12 eV, or −17 for Ce 5d. A shell may have gaps between its marks, so its centre is a mean and needn't be a level. Weight in a distant band can pull a mark far out, and the centre too.", "Densities of states are of both spins, and are converged to about 5%, except beside narrow peaks and in dips. Those at the Fermi level are averaged over about 0.1 eV, so beside a steep edge they take in its tail.", "The rest of the states lies in shells that aren't named, such as most elements' outer s, or in no orbital, as between the atoms. Most metals' empty p shells aren't projected on, so their neighbours' counts and shares take in part of that weight.", "The d shell of Ce is wide enough to take in part of the neighbours' states, so its weight in the filled states and at the Fermi level can be too high.", "These states are calculated without spin–orbit coupling, which would split Ce 4f and Os 5d.", "The remaining notes are on the crystal's structure and ground state.", "A real form can lie above another if it is made at high pressure or temperature. DFT can also misrank two forms, as r²SCAN puts rutile above anatase, and hcp Co above bcc.", "r²SCAN leaves the 4f electron of trivalent Ce at the Fermi level, which can make an insulator a metal. A partly filled 4f shell has several states in r²SCAN, and a calculation can end in one that is up to 0.1 eV per atom above the lowest."], "caution": "The crystal's structure or ground state is in some doubt; see the notes after the results.", "structure": {"origin_choice": 2, "cell": {"a": 7.591}, "sites": [["Ce", "8a", 0.125, 0.125, 0.125], ["Os", "16d", 0.5, 0.5, 0.5]], "relaxed_in": "r²SCAN", "starting_structure": "a measured one from the Crystallography Open Database"}, "values": {"filled_shells": {"Ce 5d": {"electrons_per_atom": 2.5, "centre_eV": -2.95, "lower_mark_eV": -5.5, "upper_mark_eV": -0.8}, "Ce 4f": {"electrons_per_atom": 1.1, "centre_eV": -1.05, "lower_mark_eV": -3.2, "upper_mark_eV": -0.2}, "Os 5d": {"electrons_per_atom": 6.8, "centre_eV": -2.94, "lower_mark_eV": -5.2, "upper_mark_eV": -0.7}}, "states_at_the_fermi_level_per_eV_per_atom": 0.9, "mean_states_per_eV_per_atom_in_ranges_from_the_fermi_level": {"−1.5 to 0 eV": 1.06, "−0.3 to 0 eV": 0.61, "0 to 0.3 eV": 2.44, "0 to 1.5 eV": 3.51}, "shares_at_the_fermi_level_percent": {"Ce 4f": 42, "Os 5d": 37, "Ce 5d": 15, "the rest": 7}, "states_at_the_fermi_level_per_eV_per_atom_of_its_element": {"Ce 5d": 0.41, "Ce 4f": 1.12, "Os 5d": 0.49}}, "ground_state": {"method": "r²SCAN", "program": "our DFT code", "energy_above_hull_meV_per_atom": 15, "magnetic_order": "none"}, "notes_on_the_results": {"notes": ["Within 1.5 eV of the Fermi level the density of states, per eV and atom and averaged over about 0.1 eV, is highest (7.29) at +0.70 eV. It stays above half of that from +0.43 to +1.03 eV. Within 1.5 eV of the Fermi level it is lowest (0.57) at −0.15 eV.", "The remaining notes are on the crystal's structure and ground state.", "The crystal lies 15 meV per atom above another structure of this formula, one from the Materials Project in space group P6_3/mmc.", "Spin–orbit coupling takes the ground state's density of states at the Fermi level from 0.90 to 1.16 per eV per atom. So large a change may come from a sharp peak, and is then unreliable."]}, "run_times": {"this_property": ["Our DFT code, r²SCAN single point with density of states (6 atoms, 8×8×8 k-mesh, 15×15×15 k-mesh for the density of states): 24 s on 4 vCPUs (AMD EPYC)."]}}